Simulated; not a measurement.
{"series": "Films of Ta-terminated rock-salt TaN(111) between W(110) and Cu(111)", "what_changes": "the film's thickness", "about": "These values are gathered from the members' own records, and the series may have further members that aren't given here. A pair of members is compared in the methods that have both. The methods disagree on it if two put it in opposite orders, each by more than any stated margin, and it's otherwise too close to tell if one is within that margin. Signs are counted likewise. A percentage is null where the mean size is within the margin. Agreement between methods doesn't show that they're right.", "quantities": [{"quantity": "the specific resistance at 300 K, in fΩ m²", "methods_and_checks": ["Landauer transmission at zero bias between perfect leads, by plane-wave DFT, with every method on one structure. The value is 1/G − (1/G₁ + 1/G₂)/2, where G₁ and G₂ are the ballistic conductances of the two leads alone. This method missed its lab check. On sharp joins of 27 pairs of elemental metals, the main method differed from the resistances measured in cold, mostly sputtered multilayers by a factor of 1.8 on average, with 16 too high, and several off by over threefold. A magnet counted by a quarter of the sum of its two spins' resistances. Without the 4 pairs that mix most in those samples the mean factor was 1.6. Where two pairs' measurements differ by over 75%, it ordered them rightly 83% of the time. Through a layer of h-BN it was many orders of magnitude under the one measurement, whose transferred sheet may not have been in clean contact. We found no usable measurement for a conducting liner, a residue or a compound's join."], "members": [{"member": "3 atomic planes of Ta-terminated rock-salt TaN(111)", "note": "10:9:12 cells of W:TaN:Cu, with their closest rows of metal atoms 0° and 29° apart and strains of up to 4.1%. Other forms, in r²SCAN: 2.78 (0.02 J/m² higher). These values are for the TaN's ideal Ta face. The lowest form that we found with N moved out from beneath such a face (1 N at the lower face, where each plane has 9 sites) is 0.09 J/m² higher in r²SCAN (1.3% of that interface's work).", "r²SCAN": 2.8, "PBEsol": 2.57, "LAK": 3.04, "PBEsol+SOC": 2.78}, {"member": "7 atomic planes of Ta-terminated rock-salt TaN(111)", "note": "10:9:12 cells of W:TaN:Cu, with their closest rows of metal atoms 0° and 29° apart and strains of up to 4.1%. Other forms, in r²SCAN: 3.38 (0.03 J/m² higher). These values are for the TaN's ideal Ta face. The lowest form that we found with N moved out from beneath such a face (1 N at the lower face and 3 N at the upper face, where each plane has 9 sites) is 0.37 J/m² lower in r²SCAN (4% of the two interfaces' summed works). Its resistance in fΩ m² is 3.54 in r²SCAN, 3.21 in PBEsol and 3.81 in LAK.", "r²SCAN": 3.38, "PBEsol": 3.13, "LAK": 3.59}], "agreement": {"margin": 0.02, "all methods": {"on_each_member's_sign": {"agree": 2, "disagree": 0}, "on_each_pair's_order": {"agree": 1, "disagree": 0}}, "PBEsol against r²SCAN": {"on_each_member's_sign": {"agree": 2, "disagree": 0}, "on_each_pair's_order": {"agree": 1, "disagree": 0}, "mean_difference": -0.24, "mean_absolute_difference_as_percent_of_the_mean_size": 7.8, "mean_absolute_difference_in_changes_between_members_as_percent_of_their_mean_size": 3.4}, "LAK against r²SCAN": {"on_each_member's_sign": {"agree": 2, "disagree": 0}, "on_each_pair's_order": {"agree": 1, "disagree": 0}, "mean_difference": 0.225, "mean_absolute_difference_as_percent_of_the_mean_size": 7.3, "mean_absolute_difference_in_changes_between_members_as_percent_of_their_mean_size": 5.2}}}, {"quantity": "the work of adhesion (the least, where several interfaces were parted), in J/m²", "methods_and_checks": ["Plane-wave DFT, at 0 K, with the other methods as single points. Works of adhesion missed our lab check, on 12 similar pairs, nearly all with Cu. Clean cells at 0 K differed from the measurements, most of which were made hot, by 99% of their size on average (10 too high)."], "members": [{"member": "3 atomic planes of Ta-terminated rock-salt TaN(111)", "note": "10:9:12 cells of W:TaN:Cu, with their closest rows of metal atoms 0° and 29° apart and strains of up to 4.1%. These values are for the TaN's ideal Ta face. The lowest form that we found with N moved out from beneath such a face (1 N at the lower face, where each plane has 9 sites) is 0.09 J/m² higher in r²SCAN (1.3% of that interface's work).", "r²SCAN": 3.96, "PBEsol": 4.15, "RPBE": 3.19}, {"member": "7 atomic planes of Ta-terminated rock-salt TaN(111)", "note": "10:9:12 cells of W:TaN:Cu, with their closest rows of metal atoms 0° and 29° apart and strains of up to 4.1%. These values are for the TaN's ideal Ta face. The lowest form that we found with N moved out from beneath such a face (1 N at the lower face and 3 N at the upper face, where each plane has 9 sites) is 0.37 J/m² lower in r²SCAN (4% of the two interfaces' summed works). Parting that form where it has such N takes 5.91 and 2.54 J/m² in r²SCAN, counted to bare TaN that keeps the moved N, and not to the ideal bare face, which mostly lies higher.", "r²SCAN": 3.96, "PBEsol": 4.15, "RPBE": 3.2}], "agreement": {"margin": 0.05, "all methods": {"on_each_member's_sign": {"agree": 2, "disagree": 0}, "on_each_pair's_order": {"agree": 0, "disagree": 0, "too_close_to_tell": 1}}, "PBEsol against r²SCAN": {"on_each_member's_sign": {"agree": 2, "disagree": 0}, "on_each_pair's_order": {"agree": 0, "disagree": 0, "too_close_to_tell": 1}, "mean_difference": 0.19, "mean_absolute_difference_as_percent_of_the_mean_size": 4.8, "mean_absolute_difference_in_changes_between_members_as_percent_of_their_mean_size": null}, "RPBE against r²SCAN": {"on_each_member's_sign": {"agree": 2, "disagree": 0}, "on_each_pair's_order": {"agree": 0, "disagree": 0, "too_close_to_tell": 1}, "mean_difference": -0.765, "mean_absolute_difference_as_percent_of_the_mean_size": 19.3, "mean_absolute_difference_in_changes_between_members_as_percent_of_their_mean_size": null}}}]}